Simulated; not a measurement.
{"formula": "C10H10ClNO4", "space_group": "P2_1/m", "property": "band gap under pressure", "method": {"name": "r²SCAN+rVV10, from cells of slightly less and more volume with the shape and atoms relaxed, at 0 K", "program": "dft", "known_error": "In our tests of r²SCAN on nine mostly stiff crystals without moments, the gap's dE/d ln V was on average 1.0 eV from the measured one and its dE/dP 7 meV per GPa, though a soft crystal's error per GPa can be many times that."}, "notes": ["Its molecules, chains or layers are only weakly bound to one another, so the modulus, and any slope per GPa, is rough.", "The remaining notes are on the crystal's structure and ground state.", "In a crystal of molecules, the gap in r²SCAN+rVV10 was typically 35 to 45% narrower than by G₀W₀ in our tests."], "caution": "Some of these results are doubtful; see the notes after them.", "structure": {"cell": {"a": 3.747, "b": 9.277, "c": 14.261, "beta": 90.45}, "sites": [["C", "2e", 0.0415, 0.25, 0.2189], ["C", "2e", 0.7617, 0.25, 0.0406], ["C", "4f", 0.0302, 0.6195, 0.8247], ["C", "4f", 0.1728, 0.6195, 0.9149], ["C", "4f", 0.1954, 0.1777, 0.5645], ["C", "4f", 0.3786, 0.0754, 0.6289], ["H", "2e", -0.0158, 0.25, 0.3615], ["H", "2e", 0.5683, 0.25, 0.7009], ["H", "4f", 0.0295, 0.0186, 0.2104], ["H", "4f", 0.0376, 0.1235, 0.5109], ["H", "4f", 0.232, 0.5185, 0.9495], ["H", "4f", 0.3469, 0.1599, 0.3294], ["O", "4f", 0.344, 0.5561, 0.6122], ["O", "4f", 0.4359, 0.6214, 0.3012], ["N", "2e", 0.187, 0.25, 0.3139], ["Cl", "2e", 0.6011, 0.25, 0.9259]], "relaxed_in": "r²SCAN+rVV10", "starting_structure": "a measured one from the Crystallography Open Database"}, "values": {"gap_slope_with_pressure_meV_per_GPa": null, "gap_slope_with_log_volume_eV": null, "least_direct_gap_slope_with_log_volume_eV": null, "hydrostatic_bulk_modulus_GPa": 14.0}, "ground_state": {"method": "r²SCAN+rVV10", "program": "dft", "energy_above_hull_meV_per_atom": 229, "band_gap_eV": 3.17, "magnetic_order": "none"}, "notes_on_the_results": {"notes": ["With 2% less and more volume (steps of 0.02 in ln V), and the shape and atoms relaxed, the pressure changes by +0.31 and −0.25 GPa, which is a bulk modulus of 14.0 GPa. Each 1% of volume changes a by 0.50%, b by 0.06% and c by 0.44%, and the angles too.", "The r²SCAN+rVV10 gap changes by −60 meV when squeezed and by +34 meV when stretched. Those make no single slope. The squeezed side alone gives a dE/d ln V of 3.00 eV and the stretched side 1.69, and neither counts as a result.", "The least direct gap changes by −52 meV when squeezed and by +24 meV when stretched. Those make no single slope. The squeezed side alone gives a dE/d ln V of 2.62 eV and the stretched side 1.22, and neither counts as a result.", "The remaining notes are on the crystal's structure and ground state.", "Its volume ends 6% smaller than in the measured structure from which it began. The calculation leaves out thermal and zero-point expansion."]}, "run_times": {"this_property": ["r²SCAN+rVV10 relaxation in a fixed cell, 9 runs (52 atoms, 84 k-points): from 9 s (1 step) to 29 s (8 steps) on 16 vCPUs (AMD EPYC), summing to 2.9 min.", "r²SCAN+rVV10 single point with band energies, 3 runs (52 atoms, 20 k-points): from 8 s to 8 s (both of those: bands at 48 k-points) on 16 vCPUs (AMD EPYC), summing to 24 s.", "Together these used 52 vCPU-minutes."]}}